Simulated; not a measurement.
{"formula": "GaCrSnO6", "space_group": "P4_2nm", "property": "surface energy and band edges", "of": {"face": "(1 0 0)", "termination": "3 O, with GaCrSn at 0.90 Å beneath it as cut"}, "method": {"name": "r²SCAN on a slab, with HSE06 for the band edges that are marked so", "program": "dft", "known_error": "Magnets with a gap are untested, and on ten faces of other crystals ionisation energies were on average 0.8 eV too low in r²SCAN and 0.4 eV off in HSE06, and up to 1.7 and 1.1 too low."}, "notes": ["The slab was started in the crystal's magnetic order, and no other was tried at the face.", "The band edges given are the crystal's own.", "The surface stress is rough: in our test on one face of a metal, it went from 0.8 to 1.9 N/m with the mesh and the thickness.", "The moments are sizes, for each element's outermost atoms, however deep those lie. Each is within a sphere whose radius is about 0.4 of its atom's shortest bond, so a change in that bond at the face changes the value by that alone.", "The cut breaks 4.9 Cr–O (1.85 Å), 4.9 Ga–O (1.96 Å) and 4.9 Sn–O (2.03 Å) bonds per nm², for the two new faces together.", "The slab's atoms weren't shaken in DFT, so any distortion that orders the orbitals at the face may have been missed. In our tests with a U on six faces whose ions have a choice of orbitals, shaking lowered two surface energies, by 12 and 23%.", "The slab is bare and stoichiometric. A learned potential (PET-OMat) chose its cut and starting positions, from which r²SCAN relaxed it, with its middle held. A reconstruction may have been missed.", "The values leave out spin–orbit coupling.", "The remaining notes are on the crystal's structure and ground state.", "r²SCAN can choose the wrong magnetic order, or give one to a crystal that really has none."], "caution": "Some of these results are doubtful; see the notes after them.", "structure": {"cell": {"a": 4.545, "c": 9.065}, "sites": [["Ga", "2a", 0, 0, 0], ["Cr", "2a", 0, 0, 0.3329], ["Sn", "2a", 0, 0, 0.6664], ["O", "4c", 0.185, 0.185, 0.1729], ["O", "4c", 0.1961, 0.1961, 0.4871], ["O", "4c", 0.2122, 0.2122, 0.8377]], "relaxed_in": "r²SCAN", "starting_structure": "a calculated one from the Alexandria database", "slab": {"atoms": 90, "thickness_A": 22.7, "surface_cell": {"a": 4.54, "b": 9.07, "gamma": 90.0}}}, "values": {"surface_energy_J_per_m2": 0.77, "ionisation_energy_eV": 7.14, "electron_affinity_eV": 6.89, "ionisation_energy_hse06_eV": 8.16, "electron_affinity_hse06_eV": 6.93, "work_function_eV": 6.91, "gap_at_face_eV": 0.0, "tensile_surface_stress_averaged_over_directions_N_per_m": 0.0, "outer_atoms_move_out_from_slab_middle_A": {"O": {"least": 0.07, "greatest": 0.18}}, "moment_within_spheres_of_topmost_atoms_μB": {"Cr": 0.02}, "their_moment_within_spheres_in_the_crystal_μB": {"Cr": 1.02}}, "ground_state": {"method": "r²SCAN", "program": "dft", "energy_above_hull_meV_per_atom": 123, "magnetic_order": "antiferromagnetic"}, "notes_on_the_results": {"notes": ["The slab has no gap. That may be because its faces have states of their own, but also because its d or f electrons have filled other orbitals than in the crystal, so all its values are doubtful.", "HSE06 was run on a mesh that is coarse for a slab with no gap, so its band edges are less sure.", "HSE06 changes the step in potential across the face by 0.5 eV, far more than usual, so its band edges are less sure.", "In r²SCAN+U (U = 1 eV on Cr) the crystal is a metal. Here it's relaxed and cut without the U, which our slabs keep only for closed shells, or for magnets with a clear gap. The slab's d or f electrons may still have settled in other orbitals than the crystal's, which isn't checked directly.", "The remaining notes are on the crystal's structure and ground state.", "Without a U, the gap in r²SCAN of a compound with moments on an open d shell can be several times too narrow."]}, "run_times": {"this_property": ["The learned potential PET-OMat, first guess at the structure, which DFT may not use (18 atoms): 7 s on 4 vCPUs (AMD EPYC).", "The learned potential PET-OMat, screening and relaxations of candidate slabs, 4 runs: from 95 s (at most 96 atoms, 1 face) to 4.2 min (at most 96 atoms, 10 faces) on 16 vCPUs (AMD EPYC), summing to 11 min.", "r²SCAN relaxation in a fixed cell, 9 runs (spin-polarised, cell with vacuum): from 2.0 min (54 atoms, 15 k-points, 9 steps) to 10 min (90 atoms, 32 k-points, 8 steps) on 16 vCPUs (AMD EPYC), summing to 46 min.", "r²SCAN single point, 17 runs (spin-polarised): from 30 s (18 atoms, 189 k-points) to 14 min (90 atoms, 72 k-points, cell with vacuum) on 16 vCPUs, summing to 80 min.", "HSE06 single point with band energies (18 atoms, 75 k-points, bands at 6 k-points, spin-polarised): 65 s on 16 vCPUs (AMD EPYC).", "r²SCAN single point with band energies, 2 runs (18 atoms, bands at 1 k-point, spin-polarised): 20 s (75 k-points) and 29 s (128 k-points) on 4 vCPUs (AMD EPYC).", "HSE06 single point, 3 runs (spin-polarised, cell with vacuum): from 7.1 min (54 atoms, 10 k-points) to 31 min (72 atoms, 12 k-points) on 16 vCPUs (AMD EPYC), summing to 47 min.", "Together these used 50 vCPU-hours.", "These runs were for 4 cuts of its faces together."]}}